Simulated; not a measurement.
{"formula": "La2Cr3O12", "space_group": "Fddd", "property": "spin–orbit splittings at the band edges", "method": {"name": "r²SCAN with spin–orbit coupling", "program": "dft", "known_error": "In our tests on 11 semiconductors with no atom heavier than tellurium, r²SCAN's split-off energies were typically 5% under the measured ones (in Carrier and Wei, arXiv:cond-mat/0403409), while its gaps are usually too narrow, and its spin splittings have had only one test against measurement (Sakano et al., arXiv:1205.3005)."}, "notes": ["The bands, and so the gap, were made self-consistent with spin–orbit coupling, with no atom moved.", "The crystal has an inversion, which with time reversal keeps every level twofold, so no band's spins are split.", "The remaining notes are on the crystal's structure and ground state.", "In a chromate or an alkali metal's vanadate, the gap in r²SCAN can be too wide, as four were by 15 to 23% in our tests."], "values": {"r²SCAN_gap_without_the_coupling_eV": 2.53, "r²SCAN_gap_with_the_coupling_eV": 2.53, "valence_top_at": "Γ", "conduction_bottom_at": "Γ", "valence_spin_splitting_meV": 0, "valence_spin_splitting_coefficient_α_eV_Å": 0, "conduction_spin_splitting_meV": 0, "conduction_spin_splitting_coefficient_α_eV_Å": 0}, "structure": {"origin_choice": 2, "cell": {"a": 6.494, "b": 10.489, "c": 31.517}, "sites": [["La", "16g", 0.125, 0.125, 0.2961], ["Cr", "8a", 0.125, 0.125, 0.125], ["Cr", "16g", 0.125, 0.125, 0.4613], ["O", "32h", 0.019, 0.2847, 0.3448], ["O", "32h", 0.0243, 0.2881, 0.6823], ["O", "32h", 0.0398, 0.2881, 0.0101]], "relaxed_in": "r²SCAN", "starting_structure": "a guess, made by putting other elements into another crystal's structure, and relaxing or resizing it with learned potentials"}, "ground_state": {"method": "r²SCAN", "program": "dft", "energy_above_hull_meV_per_atom": 0, "magnetic_order": "none"}, "notes_on_the_results": {"notes": ["Without the coupling, neither edge is a threefold level that lies clear of the other bands, so no split-off energy is given."]}, "run_times": {"this_property": ["r²SCAN+SOC single point with band energies (34 atoms, 15 k-points, with a search for the band edges over many further k-points): 31 s on 16 vCPUs (AMD EPYC)."]}}